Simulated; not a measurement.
{"formula": "Bi4B6O15", "space_group": "C2/c", "property": "spin–orbit splittings at the band edges", "method": {"name": "r²SCAN with spin–orbit coupling", "program": "dft", "known_error": "In our tests on 11 semiconductors with no atom heavier than tellurium, r²SCAN's split-off energies were typically 5% under the measured ones (in Carrier and Wei, arXiv:cond-mat/0403409), while its gaps are usually too narrow, and its spin splittings have had only one test against measurement (Sakano et al., arXiv:1205.3005)."}, "notes": ["The bands, and so the gap, were made self-consistent with spin–orbit coupling, with no atom moved.", "The crystal has an inversion, which with time reversal keeps every level twofold, so no band's spins are split.", "Coordinates of k are in the reciprocal axes of the conventional cell.", "The remaining notes are on the crystal's structure and ground state.", "With spin–orbit coupling a gap in r²SCAN is usually too narrow, so it needn't be nearer the real one than the gap without."], "caution": "The crystal's structure or ground state is in some doubt; see the notes after the results.", "structure": {"cell": {"a": 11.828, "b": 4.531, "c": 19.432, "beta": 98.09}, "sites": [["Bi", "8f", 0.1293, 0.1889, 0.0934], ["Bi", "8f", 0.1461, 0.1996, 0.2999], ["B", "8f", 0.0665, 0.2771, 0.6965], ["B", "8f", 0.0989, 0.2943, 0.9117], ["B", "8f", 0.1694, 0.2065, 0.4723], ["O", "4e", 0, 0.847, 0.25], ["O", "8f", 0.0131, 0.1893, 0.6262], ["O", "8f", 0.0765, 0.4083, 0.1997], ["O", "8f", 0.0855, 0.4015, 0.4364], ["O", "8f", 0.1279, 0.0954, 0.9712], ["O", "8f", 0.1771, 0.1194, 0.7092], ["O", "8f", 0.1826, 0.2856, 0.8631], ["O", "8f", 0.2111, 0.274, 0.5485]], "relaxed_in": "r²SCAN", "starting_structure": "a calculated one from the Materials Project"}, "values": {"r²SCAN_gap_without_the_coupling_eV": 3.88, "r²SCAN_gap_with_the_coupling_eV": 3.28, "valence_top_at": "near k = (0, 0.42, 0)", "conduction_bottom_at": "zone-boundary point k = (0.5, 0.5, −0.5)", "valence_spin_splitting_meV": 0, "valence_spin_splitting_coefficient_α_eV_Å": 0, "conduction_spin_splitting_meV": 0, "conduction_spin_splitting_coefficient_α_eV_Å": 0}, "ground_state": {"method": "r²SCAN", "program": "dft", "energy_above_hull_meV_per_atom": 1, "magnetic_order": "none"}, "notes_on_the_results": {"notes": ["Without the coupling, neither edge is a threefold level that lies clear of the other bands, so no split-off energy is given.", "The remaining notes are on the crystal's structure and ground state.", "The ground state's band edges weren't searched for again with spin–orbit coupling, so its gap with that may be too wide.", "Without spin–orbit coupling, a wide gap in r²SCAN of an oxide of Bi is typically within about 10% of the measured edge of absorption."]}, "run_times": {"this_property": ["r²SCAN+SOC single point with band energies (50 atoms, 25 k-points, with a search for the band edges over many further k-points): 35 s on 16 vCPUs (AMD EPYC)."]}}